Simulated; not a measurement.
{"formula": "Ag2CuMgCl6", "space_group": "P1", "property": "relaxed structure and formation energy", "method": {"name": "r²SCAN", "program": "dft", "known_error": "On oxides and halides in our tests, it missed measured formation enthalpies by 0.07 eV per atom and volumes by 1% on average. Its competing phases and elements may have used any of our builds. Put on one zero, their energies agreed within 0.13 meV per atom in nine of ten, but about one magnetic run in fifty ended in another state."}, "notes": ["The hull is built from a list of measured and predicted phases of these elements, in the same method. Most of those were relaxed by a learned potential and then loosely by DFT, which in a few left the potential's cell as it was.", "In our tests the cohesive energies of 22 transition metals missed by 0.4 eV per atom on average, and a compound carries its elements' errors in proportion.", "A label such as Ag1 counts that element's sites, in the structure's order.", "The formation energy is relative to fcc Ag, fcc Cu, hcp Mg and Cl₂ molecules.", "Our list of phases has no other structure of this formula, so none was compared.", "r²SCAN binds monovalent Cu in halides too weakly against divalent Cu and the metal, by 0.3 to 0.5 eV for each Cu atom in our tests against measurement. So it makes the real CuCl, CuBr and CuI unstable, and halides with less Cu too stable.", "Its gap is called direct or indirect in the zone of the magnetic cell, which is twice as large as the crystal's primitive cell and folds its bands.", "r²SCAN can choose the wrong magnetic order, or give one to a crystal that really has none."], "caution": "Some of these results are doubtful; see the notes after them.", "values": {"formation_energy_eV_per_atom": -1.077, "energy_above_hull_meV_per_atom": 56, "cohesive_energy_eV_per_atom": 2.99, "band_gap_eV": 0.59, "gap_is_direct": false, "least_direct_gap_eV": 0.64, "density_g_per_cm3": 3.98, "volume_Å3_per_atom": 21.53, "magnetic_order": "antiferromagnetic", "kind_of_order_is_decided_in_this_method": true, "net_moment_μB_per_formula_unit": 0.0, "dimensions_of_bonding": 3, "is_polar": true, "nearest_neighbours_Å": {"Cu–Cl": 2.31, "Mg–Cl": 2.42, "Ag–Cl": 2.55}, "neighbours": {"Ag1 and Ag2": "6 Cl at 2.55 to 3.30 Å", "Cu": "6 Cl (4 at 2.31 to 2.36 and 2 at 2.83 to 2.87 Å) [CuCl₆ octahedron, uneven bonds, angles 85 to 96°]", "Mg": "6 Cl at 2.42 to 2.60 Å [MgCl₆ octahedron, angles 85 to 96°]", "Cl1, Cl2, Cl3 and Cl4": "1 Cu at 2.31 to 2.36 Å, 1 Mg at 2.55 to 2.60 Å and 2 Ag (1 at 2.59 to 2.64 and 1 at 3.01 to 3.30 Å)", "Cl5": "1 Mg at 2.42 Å, 2 Ag at 2.55 and 2.87 Å and 1 Cu at 2.87 Å", "Cl6": "1 Mg at 2.44 Å, 2 Ag at 2.59 and 2.80 Å and 1 Cu at 2.83 Å"}, "shortest_distances_of_other_pairs_Å": {"Ag–Cu": 3.7, "Ag–Mg": 3.74}, "lowest_mixture_of_other_formulas": [{"formula": "AgCl", "space_group": "Fm-3m", "share_of_atoms": 0.4, "formation_energy_eV_per_atom": -0.642, "structure_is_from": "the Materials Project"}, {"formula": "CuCl2", "space_group": "C2/m", "share_of_atoms": 0.3, "formation_energy_eV_per_atom": -0.755, "structure_is_from": "the Materials Project"}, {"formula": "MgCl2", "space_group": "R-3m", "share_of_atoms": 0.3, "formation_energy_eV_per_atom": -2.164, "structure_is_from": "the Materials Project"}], "energy_above_that_mixture_meV_per_atom": 56}, "structure": {"cell": {"a": 6.425, "b": 6.644, "c": 6.579, "alpha": 62.9, "beta": 63.15, "gamma": 90.09}, "sites": [["Ag", "1a", 0, 0, 0], ["Ag", "1a", 0.4863, 0.4949, 0.0175], ["Cu", "1a", 0.2754, 0.8498, 0.4536], ["Mg", "1a", 0.7763, 0.3504, 0.4511], ["Cl", "1a", 0.0443, 0.0971, 0.3204], ["Cl", "1a", 0.1611, 0.6197, 0.3248], ["Cl", "1a", 0.3981, 0.1013, 0.5574], ["Cl", "1a", 0.5173, 0.6196, 0.568], ["Cl", "1a", 0.6615, 0.1353, 0.9133], ["Cl", "1a", 0.8922, 0.5987, -0.0136]], "relaxed_in": "r²SCAN", "before_relaxation": {"source": "a calculated one from the Alexandria database", "space_group": "P1", "cell": {"a": 6.362, "b": 6.718, "c": 6.759, "alpha": 65, "beta": 64.24, "gamma": 89.91}, "sites": [["Ag", "1a", 0, 0, 0], ["Ag", "1a", 0.4664, 0.4795, 0.0286], ["Cu", "1a", 0.2771, 0.8732, 0.4456], ["Mg", "1a", 0.769, 0.3766, 0.4472], ["Cl", "1a", 0.0454, 0.1229, 0.304], ["Cl", "1a", 0.1702, 0.6521, 0.3049], ["Cl", "1a", 0.3902, 0.1211, 0.5568], ["Cl", "1a", 0.4994, 0.6325, 0.5852], ["Cl", "1a", 0.687, 0.1797, 0.8772], ["Cl", "1a", 0.8622, 0.6108, 0.0165]]}}, "notes_on_the_results": {"notes": ["DFT reaches this structure both by itself and after a learned potential has taken the relaxation's first steps. No distortion of lower symmetry was looked for, except any that an order of spins or orbitals brings, so the crystal may be unstable against one.", "Through its 6 Cl, Ag1 shares a face with 1 Mg, edges with 3 Cu, and corners with 6 Ag (Ag–Cl–Ag 109 to 122°) and 3 Mg. Through its 6 Cl, Ag2 shares a face with 1 Cu, edges with 3 Mg, and corners with 6 Ag (Ag–Cl–Ag 109 to 122°) and 3 Cu. Through its 6 Cl, Cu shares a face with 1 Ag, edges with 3 Ag, and corners with 3 Ag and 6 Mg. Through its 6 Cl, Mg shares a face with 1 Ag, edges with 3 Ag, and corners with 3 Ag and 6 Cu.", "Without a U, the gap in r²SCAN of a compound with moments on an open d shell can be several times too narrow."]}, "run_times": {"relaxation_and_ground_state": ["The learned potential PET-MAD, first guess at the structure, which DFT may not use (10 atoms): 15 s on 4 vCPUs (AMD EPYC).", "r²SCAN single point, 3 runs (10 atoms): from 29 s (100 k-points, light settings) to 38 s (48 k-points, spin-polarised) on 4 vCPUs (Intel Xeon), summing to 1.7 min.", "r²SCAN single point, 14 runs (spin-polarised): from 11 s (10 atoms, 100 k-points, light settings) to 83 s (20 atoms, 96 k-points) on 16 vCPUs, summing to 6.2 min.", "r²SCAN relaxation, 3 runs (10 atoms, spin-polarised): from 11 s (48 k-points, 2 steps) to 24 s (100 k-points, 6 steps) on 16 vCPUs (Intel Xeon), summing to 54 s.", "r²SCAN single point with band energies, 2 runs (20 atoms, 96 k-points, spin-polarised): 97 s (bands at 46 k-points) and 2.4 min (bands at 176 k-points) on 16 vCPUs (Intel Xeon).", "Together these used 3.1 vCPU-hours."]}}